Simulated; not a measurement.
{"formula": "Cs3Ac3PaS8", "space_group": "R-3m", "property": "magnetic ground state among collinear orders", "method": {"name": "r²SCAN+rVV10", "program": "dft", "known_error": "On compounds of Ce, Yb and the actinides in our tests, it told rightly whether a magnet has a net moment or is an antiferromagnet in 29 of 41, and gave moments to 30 of 43 that have no magnetic order."}, "notes": ["The moments are spins alone, and a site's is that within a sphere whose radius is about 0.4 of its atom's shortest bond.", "The values with spin–orbit coupling rest on a further run, with no atom moved and the spins started along c. All the others leave it out.", "Few compounds of Pa have been made, so a missing competing phase is likelier than usual.", "A partly filled 5f shell has several states in r²SCAN, and a calculation can end in one that is up to 0.1 eV per atom above the lowest, with another gap and another ranking of the magnetic orders.", "The moments on protactinium are the spins alone, without the orbital moment, which opposes the spin and is usually as large or larger. The real moments on protactinium, and their order, may be quite different, or they may vanish.", "r²SCAN puts the filled 5f levels of protactinium too high and the empty ones too low, so the real gap may be much wider than r²SCAN's.", "With spin–orbit coupling a gap in r²SCAN+rVV10 is usually too narrow, so it needn't be nearer the real one than the gap without."], "caution": "Some of these results are doubtful; see the notes after them.", "values": {"magnetic_order": "ferromagnetic", "kind_of_order_is_decided_in_this_method": false, "net_moment_μB_per_formula_unit": 1.0, "magnetisation_T": 0.022, "site_moments_μB": {"Pa": 0.92}, "with_spin_orbit": {"sizes_of_spin_moments_μB": {"Pa": 0.84}, "net_spin_moment_μB_per_formula_unit": 0.93}, "without_it_on_the_same_k_points": {"sizes_of_spin_moments_μB": {"Pa": 0.92}, "net_spin_moment_μB_per_formula_unit": 1.0}, "list_of_orders": [{"order": "spins opposed in 2/3 of the Pa–Pa pairs at 8.73 Å and 1/3 at 9.57 Å", "energy_meV_per_magnetic_atom": -0.2}, {"order": "spins opposed in 2/3 of the Pa–Pa pairs at 8.73 Å and 2/3 at 9.57 Å", "energy_meV_per_magnetic_atom": -0.2}, {"order": "spins opposed in none of the Pa–Pa pairs at 8.73 Å and all at 9.57 Å", "energy_meV_per_magnetic_atom": 0.0}, {"order": "parallel spins", "energy_meV_per_magnetic_atom": 0}]}, "structure": {"cell": {"a": 8.734, "c": 24.405}, "sites": [["Cs", "9d", 0.5, 0, 0.5], ["Ac", "9e", 0.5, 0, 0], ["Pa", "3a", 0, 0, 0], ["S", "6c", 0, 0, 0.2687], ["S", "18h", 0.1547, 0.8453, 0.0607]], "relaxed_in": "r²SCAN+rVV10", "starting_structure": "a calculated one from the Alexandria database"}, "ground_state": {"method": "r²SCAN+rVV10", "program": "dft", "energy_above_hull_meV_per_atom": 35}, "notes_on_the_results": {"notes": ["By their coarse meshes of k-points, the list's energies can be several meV off.", "The magnetic order is undecided, since the lowest states are too close to rank with confidence. One of them has opposed spins and no net moment, and the values are for another. The spins lie 8.7 Å or more apart and hardly couple, so they would be paramagnetic at all but the lowest temperatures.", "No state is clearly lower than this one, of those found from five collinear starts. The list's distances and energies, per Pa, are from rougher runs with fewer k-points, on the structure relaxed from parallel spins. With the full k-points, and relaxed only where that promised a gain, the best other state lies 0.2 meV per Pa lower. That is so slight that parallel spins are shown by convention. In the rougher runs, an opposed order at −0.2 meV per Pa has a gap in r²SCAN+rVV10 that is 0.05 eV wider than parallel spins'. The list leaves out the state without moments, which lies at +506."]}}